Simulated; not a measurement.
{"title": "A matched pair for the selective deposition of HfO₂: Hf(NO₃)₄, with no inhibitor, on oxidised W and on SiO₂", "precursor": "Hf(NO₃)₄ [tetrakis(nitrato)hafnium]", "series": ["Selective deposition: Hf(NO₃)₄ [tetrakis(nitrato)hafnium], with no inhibitor, on two surfaces. The first is each member in turn, and the second is amorphous SiO₂ with 4.1 OH per nm²", "Selective deposition: each precursor, with no inhibitor, on two surfaces. The first is amorphous WO₃ with 4.1 OH per nm² (a model of tungsten's native oxide), and the second is amorphous SiO₂ with 4.1 OH per nm²"], "method": "Plane-wave PAW DFT, on periodic slabs. Learned potentials quenched any glass and proposed the poses and paths, and r²SCAN+rVV10 refined the lowest, so it gives the structures, bond lengths and charges. The other functionals' energies are single points on those structures, with hybrids only where the slab has a gap. A lower pose or path may exist, and only a few sorts of first reaction were searched.", "known_errors": "Such calculations failed our test of whether they predict a measured selectivity. A kinetic rule, which we fixed beforehand, turned their energies into a call of growth on one surface, on the other, or with no selectivity. It was right for 22 of 50 published cases (44%), where always saying “no selectivity” is right for 25. Of the 25 selective cases it got 6 and had 3 backwards, and it called 9 of the other 25 selective. Where all the functionals agreed it was right for 19 of 38. On 24 further cases it got 11, as does that same guess. This tests the slabs, the energies and that rule together, and says nothing of any one energy's accuracy. The simpler comparisons of rates that are given here weren't tested themselves, and neither they nor the methods' agreement should be read as a forecast of whether or where a film grows. Each surface is one small, ideal patch, which is taken to stay as it is. A rate is that of the most reactive site that was found, however scarce, so a face with few such sites can seem as reactive as one with many. Steps, grain boundaries, dirt, later reactions, the precursor's decomposition in the gas and the growth of nuclei are left out, so a ratio of first steps' rates isn't a film's selectivity. This method's transition states missed our check against measurements: r²SCAN+rVV10 put 18 of 19, mostly of small molecules on silicon and metals, lower against the gas than experiments do, and was off by 0.38 eV on average (76% of their mean size, or 3.7 decades in a rate at 250 °C), and rev-vdW-DF2 by 0.30 eV (59%). A second check judged r²SCAN+rVV10's mean errors by pass marks that we fixed beforehand. Its measurements are mostly of small molecules, and its desorptions mostly of weakly bound ones, near 200 K. The 55 free-energy barriers to desorption from metals were 22% off, mostly too high, which passes, but is no better than guessing one value for all (rev-vdW-DF2 was 30% off, mostly too low, and misses). Without Au and Ag r²SCAN+rVV10's error is 32%, which would miss. The 31 on bare oxides and graphite were 18% off, which passes (rev-vdW-DF2 was 29% off, and misses). The 20 prefactors of desorption were 1.5 decades off, mostly too high, which only just passes, but is no better than guessing one value for all. The 16 free-energy barriers to a first reaction on metals were 26% off, mostly too low, which misses (rev-vdW-DF2 was 26% off, mostly too low, and misses). The 14 free-energy barriers to a layer's decomposition on metals were 51% off, mostly too high, which misses, and is no better than guessing one value for all (rev-vdW-DF2 was 50% off, and misses). The worst was four times too high, in a perfect layer that left its fragments no free site, and 3 more layers gave no value. The 10 chances that a precursor reacts at a collision were 4.2 decades off, too high in 8, which misses, and is no better than guessing one value for all (rev-vdW-DF2 was 4.0 decades off, too high in 8, and misses). About half of those references are our estimates from the dose that saturates a face, whereas the calculation is for its best site. The 12 chances that H₂ or CH₄ reacts at a collision with a metal were 1.6 decades off, too high in 12, which passes (rev-vdW-DF2 was 1.0 decades off, too high in 10, and passes). The 43 full layers' densities were 27% off, which misses. On metals the outcome was right for 42 of 43 molecules that react on heating, and 18 of 27 that leave whole, which misses. Another 5 of its slowest cases hadn't ended. No rate was checked for a precursor of Mo, Ru or Hf, on a native oxide, or for any precursor on a layer. The SiO₂ slab isn't in its lowest form. The values here count from the slab as it was prepared, unless they say otherwise.", "definitions": "Energies are electronic ones, in eV, with no zero-point term. A binding energy, a top and a reaction energy count from the surface and the molecule apart, and are negative where they lie lower. A reaction's top is its highest saddle, or what stands in for one, and its products may lie higher still. Its barrier is that top above the whole molecule's bound state, as it's given. No barrier was searched between that state and the gas or a path's start, so the desorption barrier is taken as the binding's size. A reaction's values are those of the site where its path was followed, and its product may lie lower at another. A table of the fastest reaction's rates takes each method's own fastest at each temperature. A star marks what is bound to the surface, and ·H a molecule or ligand that has taken up a hydrogen.", "rates": {"about": "Rates are by transition-state theory, from each named method's energies on r²SCAN+rVV10's structures, with a value for each temperature. The spread is the range of the methods' logarithms. rev-vdW-DF2 and optB88-vdW are close kin, so their agreement shows little. Gases are ideal, with their translation, rigid rotation, symmetry number and spin. Calculated vibrations are r²SCAN+rVV10's harmonic ones, of the whole molecule and of the surface's light atoms that it engages. A small imaginary one counts as real, and any under 50 cm⁻¹ is raised to that. Estimated vibrations come from a rule of ours, which turns a gas's rigid motions into soft vibrations and is fitted to calculated ones, so their prefactors are only typical ones. On 919 calculated states, most of them outside that fit, it misses the free energy's thermal part by 12% on average (about 13-fold in a rate at 280 °C), and by far more with bulky ligands, so it's shifted to match a like calculated state where there is one. Every site is taken to cover 0.2 nm², to match the calculated one, to ignore its neighbours and to trap each molecule that strikes it while it's empty. Desorption follows from that by detailed balance. “At once” marks a constant over kT/h, about 10¹³ s⁻¹, where this theory fails and no spread is given. A reaction's rate is how fast an unreacted site is converted for good, if that were its only reaction. A product can fall back until its by-product leaves, or until a further step uses it up, which is assumed to take a second. Only the time that a site spends unreacted is counted, so a rate can exceed that step's. The rate includes the wait for a molecule, so it can't exceed the collisions, and methods that all reach that limit may still differ on the barrier. Tunnelling, other conformers and a weakly bound molecule's free gliding are left out, so the spread isn't the whole error. These are single steps on an ideal face, and not rates of growth.", "celsius": [150, 250, 350], "pressures_Pa": {"precursor": 10}}, "surfaces": {"oxidised W": {"is": "amorphous WO₃ with 4.1 OH per nm² (a model of tungsten's native oxide)", "note": "This is one patch of 1.5 nm² of one glass, whose sites differ from each other and from other patches'. All of its W is W(VI), where a real native oxide has lower oxides and the metal beneath it, which can take or give electrons.", "slab's_band_edges_from_the_vacuum_eV": {"r²SCAN+rVV10": {"highest_filled": -8.19, "lowest_empty": -5.36}, "HSE06-D3(BJ)": {"highest_filled": -8.97, "lowest_empty": -5.14}}}, "SiO₂": {"is": "amorphous SiO₂ with 4.1 OH per nm²", "note": "This is one patch of 1.5 nm² of one glass, whose sites differ from each other and from other patches'. It has strained small rings, and hollows about 5 Å deep.", "slab's_band_edges_from_the_vacuum_eV": {"r²SCAN+rVV10": {"highest_filled": -8.15, "lowest_empty": -1.93}, "HSE06-D3(BJ)": {"highest_filled": -9.09, "lowest_empty": -1.75}}}}, "precursor_on_the_clean_surfaces": {"oxidised W": {"cell": "1.46 nm², 105 atoms before the gas, 1×1 k-points and 540 eV", "doubts": ["Some of these results are doubtful; see the notes after them."], "whole_molecule": {"held_by": "1 bond between its Hf and the face's O, 2 hydrogen bonds between its O and the face's H and 1 hydrogen bond between its N and the face's H", "shortest_distances_Å": {"its Hf to the face's O": 2.14, "its O to the face's H": 1.74, "its N to the face's H": 2.37}, "its_most_stretched_bond": "Hf–O, by 5%", "bader_charge_of_the_bound_molecule_e": -0.07, "binding_energy_eV": {"r²SCAN+rVV10": -1.47, "rev-vdW-DF2": -1.2, "optB88-vdW": -1.53, "HSE06-D3(BJ)": -1.43, "ωB97M-V": -1.46, "spread": "0.33 eV (22%)"}, "vibrations": "calculated", "desorption": {"log10_prefactor_per_second_at_250_C": 19.6, "log10_rate_constant_per_second": {"r²SCAN+rVV10": [3.2, 6.4, 8.5], "rev-vdW-DF2": [6.5, 9.0, 10.7], "optB88-vdW": [2.5, 5.8, 8.0], "HSE06-D3(BJ)": [3.7, 6.7, 8.8], "ωB97M-V": [3.4, 6.5, 8.6], "spread": [4.0, 3.2, 2.7]}}}, "fastest_reaction_by_r²SCAN+rVV10_at_250_C": {"equation": "O–H* + Hf(NO₃)₄ → O–Hf(NO₃)₃* + HNO₃", "doubts": ["Some of these results are doubtful; see the notes after them."], "sort": "exchange of its NO₃ with the face's O–H", "reaction_energy_with_the_by_product_in_the_gas_eV": {"r²SCAN+rVV10": -0.96, "rev-vdW-DF2": -0.84, "optB88-vdW": -1.02, "HSE06-D3(BJ)": -1.09, "ωB97M-V": -0.96, "spread": "0.25 eV (26%)"}, "desorption_barrier_of_the_by_product_eV": {"r²SCAN+rVV10": 0.28, "rev-vdW-DF2": 0.1, "optB88-vdW": 0.21, "HSE06-D3(BJ)": -0.02, "ωB97M-V": 0.24, "spread": "0.30 eV (107%)"}, "vibrations": "calculated", "notes_on_the_results": {"doubts": ["No barrier was found on the path to its product, so its rate is an upper limit.", "Its path starts from a shallow minimum 0.35 eV above the bound molecule in r²SCAN+rVV10, so a molecule that has settled needs at least that much."]}}, "other_reactions": [{"equation": "Hf(NO₃)₄ → Hf(NO₃)₃* + NO₃*", "doubts": ["Some of these results are doubtful; see the notes after them."], "r²SCAN+rVV10": {"top_eV": -0.8, "reaction_energy_eV": -1.31}, "notes_on_the_results": {"doubts": ["At 250 °C its product mostly falls back.", "One of its bonds parts where no saddle was located, so its saddle is that of another stage.", "Its reaction energy is that of a lower form of the product, to which no way was calculated."]}}], "notes_on_the_results": {"doubts": ["D3's coefficients for W switch near these structures, by a step of about 0.13 eV for each such atom, so HSE06-D3(BJ)'s values are less sure."]}}, "SiO₂": {"cell": "1.45 nm², 101 atoms before the gas, 1×1 k-points and 540 eV", "whole_molecule": {"held_by": "1 bond between its Hf and the face's O and 2 hydrogen bonds between its O and the face's H", "shortest_distances_Å": {"its Hf to the face's O": 2.3, "its O to the face's H": 1.88}, "its_most_stretched_bond": "Hf–O, by 8%", "bader_charge_of_the_bound_molecule_e": -0.08, "binding_energy_eV": {"r²SCAN+rVV10": -1.58, "rev-vdW-DF2": -1.32, "optB88-vdW": -1.7, "HSE06-D3(BJ)": -1.44, "ωB97M-V": -1.6, "spread": "0.38 eV (24%)"}, "vibrations": "calculated", "desorption": {"log10_prefactor_per_second_at_250_C": 20.7, "log10_rate_constant_per_second": {"r²SCAN+rVV10": [3.1, 6.4, 8.7], "rev-vdW-DF2": [6.2, 9.0, 10.8], "optB88-vdW": [1.6, 5.3, 7.7], "HSE06-D3(BJ)": [4.7, 7.8, 9.8], "ωB97M-V": [2.8, 6.3, 8.6], "spread": [4.6, 3.7, 3.1]}}}, "fastest_reaction_by_r²SCAN+rVV10_at_250_C": {"equation": "O–H* + Hf(NO₃)₄ → O–Hf(NO₃)₃* + HNO₃", "sort": "exchange of its NO₃ with the face's O–H", "lengths_at_its_top_Å": {"O–H, parting": 0.97, "H–O, forming": 2.13, "Hf–O, forming": 2.3}, "barrier_eV": {"r²SCAN+rVV10": 1.09, "rev-vdW-DF2": 1.07, "optB88-vdW": 1.18, "HSE06-D3(BJ)": 1.09, "ωB97M-V": 1.05, "spread": "0.13 eV (12%)"}, "top_eV": {"r²SCAN+rVV10": -0.49, "rev-vdW-DF2": -0.25, "optB88-vdW": -0.52, "HSE06-D3(BJ)": -0.35, "ωB97M-V": -0.55, "spread": "0.30 eV (61%)"}, "reaction_energy_with_the_by_product_in_the_gas_eV": {"r²SCAN+rVV10": -0.33, "rev-vdW-DF2": -0.19, "optB88-vdW": -0.35, "HSE06-D3(BJ)": -0.32, "ωB97M-V": -0.33, "spread": "0.16 eV (48%)"}, "the_same_with_the_product_settled_to_a_lower_form_which_the_rates_do_not_use_eV": {"r²SCAN+rVV10": -0.5, "rev-vdW-DF2": -0.39, "optB88-vdW": -0.57, "HSE06-D3(BJ)": -0.51, "ωB97M-V": -0.5, "spread": "0.18 eV (36%)"}, "desorption_barrier_of_the_by_product_eV": {"r²SCAN+rVV10": 0.69, "rev-vdW-DF2": 0.54, "optB88-vdW": 0.64, "HSE06-D3(BJ)": 0.54, "ωB97M-V": 0.65, "spread": "0.15 eV (22%)"}, "vibrations": "calculated", "log10_prefactor_per_second_at_250_C": 14.6}}}, "comparison": {"about": "These are calculated steps on ideal slabs, and no forecast of whether or where a film grows, even where the methods agree. A rule that we built on such steps called 22 of 50 published cases of selective deposition rightly (44%), where always saying “no selectivity” gets 25. What follows comes from the same states as the rates above. The precursor's uptake is how often an empty site gains it for at least a second. Where the bound molecule stays that long, every collision is assumed to count, less any that a calculated saddle before that state turns back. Otherwise it's the collisions times the chance of its likeliest reaction that leaves its central atom there. It has a range where a product can fall back or carry that atom off, or where the whole molecule, if it ignored its neighbours, would fill most sites but leaves within a second, as the further step that uses that state up takes a second or no time. Where r²SCAN+rVV10 has a by-product leave within that second, its calculated exit is the further step, and gives no range.", "log10_of_the_precursor's_uptake_on_oxidised W_over_that_on_SiO₂": {"r²SCAN+rVV10": ["0.0 to 1.8", 2.6, 3.2], "rev-vdW-DF2": [4.7, 5.0, 4.9], "optB88-vdW": ["0.0 to 1.5", 2.4, 3.0], "HSE06-D3(BJ)": [3.4, 4.0, 4.3], "ωB97M-V": ["0.0 to 1.1", 2.0, 2.7], "spread": [4.7, 3.0, 2.2]}, "at_250_C": "By r²SCAN+rVV10, on oxidised W the precursor is taken up by reacting (O–H* + Hf(NO₃)₄ → O–Hf(NO₃)₃* + HNO₃), at about 10^4 s⁻¹. On oxidised W DFT didn't search for a barrier on the way to that path's start, so the rate may be too high. On SiO₂ the precursor is taken up by reacting (O–H* + Hf(NO₃)₄ → O–Hf(NO₃)₃* + HNO₃), at about 10^1 s⁻¹. Its calculated uptake is at least tenfold faster on oxidised W by all 5 methods. It's over 1 s⁻¹ on both by r²SCAN+rVV10, optB88-vdW, HSE06-D3(BJ) and ωB97M-V."}, "run_times": {"about": "Measured hours of all the calculations that this pair draws on, most of which other records share. A card is a GPU.", "programs": ["dft", "dft", "PET-MAD-S 1.6.0", "dft-python", "simple-dftd3 1.7"], "r²SCAN+rVV10": {"core_hours": 283.2, "card_hours": 0.3}, "rev-vdW-DF2": {"core_hours": 10.39}, "optB88-vdW": {"core_hours": 5.78}, "HSE06-D3(BJ)": {"core_hours": 39.82, "card_hours": 0.04}, "ωB97M-V": {"core_hours": 149.43, "card_hours": 0.11}, "searches, and other runs": {"core_hours": 173.55, "card_hours": 0.17}}}